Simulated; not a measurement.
{"formula": "KCuF3", "space_group": "I4/mcm", "property": "a calculation that gave no result", "of": "the optical frequencies, with the atoms that move in each", "method": {"name": "lattice dynamics at Γ, starting from the crystal as relaxed in revTPSS", "program": "VASP 6.6.1", "in_general": "The harmonic frequencies at the zone centre of the primitive cell are calculated in the ground state's own method and magnetic order, for a metal or an insulator. They leave out the longitudinal shift, anharmonicity and the rest of the zone, so they can't show that a crystal is stable. Against 15 or more crystals' measurements, r²SCAN's and HSE06's highest frequency was typically 2 or 3% off, more if soft. Our DFT code gives the force constants, or VASP the forces on displaced atoms, from which our own scripts take them. The scripts impose the crystal's symmetry and the acoustic sum rule, and find the modes."}, "notes": ["Its times may leave out other runs that it had begun."], "structure": {"cell": {"a": 5.87, "c": 7.871}, "sites": [["K", "4a", 0, 0, 0.25], ["Cu", "4d", 0, 0.5, 0], ["F", "4b", 0, 0.5, 0.25], ["F", "8h", 0.2295, 0.7295, 0]], "relaxed_in": "revTPSS", "starting_structure": "a measured one from the Crystallography Open Database"}, "notes_on_the_results": {"notes": ["VASP's electrons settled in a metallic state, which needn't be their lowest."]}, "run_times": {"this_calculation": ["VASP, revTPSS forces in one displaced cell for Γ phonons, 3 runs (20 atoms, 150 k-points, spin-polarised): 21 to 30 min each on 16 vCPUs (AMD EPYC), summing to 77 min.", "VASP, revTPSS forces in one displaced cell for Γ phonons, unfinished (20 atoms, 150 k-points, spin-polarised): 40 min on 16 vCPUs (AMD EPYC).", "Together these used 31 vCPU-hours."]}}